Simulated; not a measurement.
{"formula": "Rb2Ag2NpS4", "space_group": "C2/m", "property": "effective masses", "method": {"name": "r²SCAN+rVV10 without spin–orbit coupling or phonons, as the bare bands' conductivity masses, averaged over each edge's carriers at 300 K", "program": "The DFT code and BoltzTraP2 26.3.1", "known_error": "We have no test on magnets or on bands as narrow as its electrons', whose masses depend strongly on the functional, and whose real carriers often hop as small polarons."}, "notes": ["A carrier's mass is the harmonic mean over directions.", "The distance to the next band is the least at one k-point, among the states within 0.1 eV of the edge.", "The masses are averaged over magnetic domains.", "The moments are held in their order, which a real crystal may have lost at 300 K. Another order, even of nearly the same energy, can halve or double a heavy mass.", "Values are capped at 50 mₑ. A heavier mass is only rough, and the interpolation's noise can make it far too light.", "In reality an actinide's 5f bands are much changed by spin–orbit coupling and by correlation, which are left out, so the figures for any edge that is made of them are only a rough guide.", "The remaining notes are on the crystal's structure and ground state.", "A partly filled 5f shell has several states in r²SCAN, and a calculation can end in one that is up to 0.1 eV per atom above the lowest, with another gap and another ranking of the magnetic orders.", "The ground state's moments on neptunium are the spins alone, without the orbital moments that spin–orbit coupling brings. The real moments on neptunium, and their order, may be quite different, or they may vanish.", "r²SCAN puts the filled 5f levels of neptunium too high and the empty ones too low, so the real gap may be much wider than r²SCAN's.", "r²SCAN+rVV10 can choose the wrong magnetic order, or give one to a crystal that really has none."], "caution": "Some of these results are doubtful; see the notes after them.", "structure": {"cell": {"a": 14.947, "b": 4.109, "c": 7.815, "beta": 109.94}, "sites": [["Rb", "4i", 0.1352, 0, 0.5671], ["Ag", "4i", 0.3195, 0, 0.0191], ["Np", "2a", 0, 0, 0], ["S", "4i", 0.1901, 0, 0.1865], ["S", "4i", 0.4892, 0, 0.2299]], "relaxed_in": "r²SCAN+rVV10", "starting_structure": "a calculated one from the Alexandria database"}, "values": {"electron_mass_mₑ": 8.1, "electron_masses_by_direction_mₑ": {"along b": 4.7, "at 7° from the normal to the bc plane": 8.5, "at 7° from c": 27}, "electron_density_of_states_mass_mₑ": 8.6, "effective_density_of_conduction_states_at_300_K_per_cm3": 6.3e+20, "distance_to_the_next_conduction_band_of_its_spin_eV": 0.01, "hole_mass_mₑ": 1.4, "hole_masses_by_direction_mₑ": {"along b": 0.55, "along a": 2.7, "normal to the ab plane": "over 50"}, "hole_density_of_states_mass_mₑ": 2.7, "effective_density_of_valence_states_at_300_K_per_cm3": 1.1e+20, "distance_to_the_next_valence_band_of_its_spin_eV": 0.29}, "ground_state": {"method": "r²SCAN+rVV10", "program": "dft", "energy_above_hull_meV_per_atom": 0, "magnetic_order": "antiferromagnetic"}, "notes_on_the_results": {"notes": ["Holes: 0.55 mₑ along b, 2.67 along a and 56 normal to the ab plane, with a harmonic mean of 1.36. Their density-of-states mass, with all bands and valleys, is 2.72 mₑ. At the edge's own wavevector, the next band of its spin lies 0.39 eV lower. Among the states within 0.1 eV of the edge, that vertical distance falls to about 0.29 eV.", "The gap of these bands, 1.00 eV, is well under HSE06's, 1.87, so their edges may be other states than the real ones, or have other shapes.", "The magnetic cell is twice as large as the crystal's primitive cell. That folds the bands, so the next band can be the same one, brought from another wavevector.", "A check of the slopes at some points suggests that the interpolation makes the electrons about 9% too heavy."]}, "run_times": {"this_property": ["r²SCAN+rVV10 single point with band energies, 5 runs (18 atoms, 100 k-points, spin-polarised): from 90 s (bands at 76 k-points) to 5.5 min (bands at 320 k-points) on 16 vCPUs, summing to 15 min.", "BoltzTraP2, band interpolation and Boltzmann transport (18 atoms, 14 bands, 604 irreducible k-points): 12 s on 4 vCPUs (Intel Xeon).", "Together these used 3.9 vCPU-hours."]}}